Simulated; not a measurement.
{"formula": "FePdBr7", "space_group": "Pc", "property": "relaxed structure and formation energy", "method": {"name": "r²SCAN+U+rVV10 (U = 2.5 eV on Fe)", "program": "dft", "known_error": "On oxides and halides with a U in our tests, it missed measured formation enthalpies by 0.03 eV per atom and volumes by 2% on average. Its competing phases and elements may have used any of our builds. Put on one zero, their energies agreed within 0.13 meV per atom in nine of ten, but about one magnetic run in fifty ended in another state."}, "notes": ["The hull is built from a list of measured and predicted phases of these elements, in the same method. Most of those were relaxed by a learned potential and then loosely by DFT, which in a few left the potential's cell as it was.", "The energies of the metals with a U, and of O₂, F₂ and Cl₂, each have a shift that is fitted to measured formation enthalpies.", "A label such as Br1 counts that element's sites, in the structure's order.", "Our list of phases has no other structure of this formula, so none was compared.", "Its gap is called direct or indirect in the zone of the magnetic cell, which is twice as large as the crystal's primitive cell and folds its bands.", "In our tests on five chlorides and bromides, the gap in r²SCAN with a U was up to 1.5 eV too narrow.", "r²SCAN+U+rVV10 can choose the wrong magnetic order, or give one to a crystal that really has none."], "caution": "Some of these results are doubtful; see the notes after them.", "structure": {"cell": {"a": 6.346, "b": 6.278, "c": 14.136, "beta": 101.12}, "sites": [["Fe", "2a", 0, -0.0009, 0], ["Pd", "2a", 0.2293, 0.4189, 0.6348], ["Br", "2a", 0.1153, 0.3563, 0.253], ["Br", "2a", 0.3386, 0.1695, 0.5047], ["Br", "2a", 0.4509, 0.2208, 0.7644], ["Br", "2a", 0.5315, 0.3527, 0.1283], ["Br", "2a", 0.761, 0.1227, 0.3657], ["Br", "2a", 0.9105, 0.1655, 0.6397], ["Br", "2a", 0.9856, 0.3749, 0.9888]], "relaxed_in": "r²SCAN+U+rVV10 (U = 2.5 eV on Fe)", "before_relaxation": {"source": "a calculated one from the Open Quantum Materials Database", "space_group": "Pc", "cell": {"a": 6.793, "b": 6.389, "c": 14.673, "beta": 105.5}, "sites": [["Fe", "2a", 0, 0.0046, 0], ["Pd", "2a", 0.259, 0.3842, 0.6376], ["Br", "2a", 0.1952, 0.4042, 0.2641], ["Br", "2a", 0.323, 0.1498, 0.5034], ["Br", "2a", 0.501, 0.173, 0.7616], ["Br", "2a", 0.5462, 0.3973, 0.129], ["Br", "2a", 0.7569, 0.1293, 0.3673], ["Br", "2a", 0.9525, 0.1476, 0.6417], ["Br", "2a", 0.9853, 0.3687, 0.9968]]}}, "values": {"formation_energy_eV_per_atom": -0.347, "energy_above_hull_meV_per_atom": 102, "band_gap_eV": 0.9, "gap_is_direct": false, "least_direct_gap_eV": 0.91, "density_g_per_cm3": 4.34, "volume_Å3_per_atom": 30.7, "magnetic_order": "antiferromagnetic", "kind_of_order_is_decided_in_this_method": true, "net_moment_μB_per_formula_unit": 0.0, "dimensions_of_bonding": 1, "is_polar": true, "nearest_neighbours_Å": {"Fe–Br": 2.32, "Pd–Br": 2.4}, "neighbours": {"Fe": "4 Br at 2.32 to 2.39 Å [FeBr₄ tetrahedron, angles 98 to 118°]", "Pd": "6 Br at 2.40 to 2.66 Å [PdBr₆ octahedron, uneven bonds, angles 87 to 93°]", "Br1, Br3 and Br4": "1 Pd at 2.40 to 2.43 Å", "Br2, Br6 and Br7": "1 Fe at 2.37 to 2.39 Å and 1 Pd at 2.59 to 2.66 Å (Fe–Br–Pd 86 to 115°)", "Br5": "1 Fe at 2.32 Å"}, "shortest_distances_of_other_pairs_Å": {"Fe–Pd": 3.4}, "lowest_mixture_of_other_formulas": [{"formula": "FeBr3", "space_group": "R-3", "share_of_atoms": 0.444, "formation_energy_eV_per_atom": -0.658, "structure_is_from": "the Materials Project"}, {"formula": "PdBr3", "space_group": "C2/c", "share_of_atoms": 0.444, "formation_energy_eV_per_atom": -0.351, "structure_is_by_analogy": true}, {"formula": "Br2", "share_of_atoms": 0.111}], "energy_above_that_mixture_meV_per_atom": 102}, "notes_on_the_results": {"notes": ["DFT reaches this structure both by itself and after a learned potential has taken the relaxation's first steps. No distortion of lower symmetry was looked for, except any that an order of spins or orbitals brings, so the crystal may be unstable against one.", "The crystal's relaxation moved far from the starting structure.", "Through its 4 Br, Fe shares an edge with 1 Pd, and a corner with 1 Pd. Through its 6 Br, Pd shares an edge with 1 Fe, and a corner with 1 Fe.", "The strongest bonds, judged by their lengths, form chains, and the shortest contact between those is Br–Br at 3.08 Å.", "The formation energy is relative to Fe's fitted energy, fcc Pd (ferromagnetic in r²SCAN+rVV10, unlike the real metal; the moments lower that metal by about 10 meV per Pd atom) and solid Br₂.", "Occupations of the d shells' natural orbitals, out of 1 for each spin, with U = 2.5 eV on Fe: Fe, majority 1.00 × 5 and minority 0.30, 0.29, 0.24, 0.13, 0.10."]}, "run_times": {"relaxation_and_ground_state": ["The learned potential PET-OMat, first guess at the structure, which DFT may not use (18 atoms): 11 s on 4 vCPUs (AMD EPYC).", "r²SCAN+U+rVV10 single point, 27 runs (spin-polarised): from 11 s (18 atoms, 24 k-points, light settings) to 66 s (36 atoms, 18 k-points, light settings) on 16 vCPUs (Intel Xeon), summing to 13 min.", "r²SCAN+U+rVV10 single point (18 atoms, 24 k-points, light settings): 42 s on 4 vCPUs (Intel Xeon).", "r²SCAN+U+rVV10 relaxation, 7 runs (spin-polarised): from 24 s (18 atoms, 24 k-points, 2 steps) to 3.2 min (36 atoms, 36 k-points, 8 steps) on 16 vCPUs (Intel Xeon), summing to 7.5 min.", "r²SCAN+U+rVV10 single point with band energies, 2 runs (36 atoms, 36 k-points, spin-polarised): 5.0 min (bands at 42 k-points) and 5.1 min (bands at 61 k-points) on 16 vCPUs (Intel Xeon).", "Together these used 8.2 vCPU-hours."]}}